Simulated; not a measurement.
{"formula": "Al3CrS6", "space_group": "R3", "property": "effective masses", "method": {"name": "r²SCAN without spin–orbit coupling or phonons, as the bare bands' conductivity masses, averaged over each edge's carriers at 300 K", "program": "The DFT code and BoltzTraP2 26.3.1", "known_error": "We have no test on magnets, whose masses depend strongly on the functional."}, "notes": ["A carrier's mass is the harmonic mean over directions.", "The distance to the next band is the least at one k-point, among the states within 0.1 eV of the edge.", "The masses are averaged over magnetic domains.", "The moments are held in their order, which a real crystal may have lost at 300 K. Another order, even of nearly the same energy, can halve or double a heavy mass.", "The remaining notes are on the crystal's structure and ground state.", "r²SCAN can choose the wrong magnetic order, or give one to a crystal that really has none."], "caution": "The crystal's structure or ground state is in some doubt; see the notes after the results.", "values": {"electron_mass_mₑ": 2.5, "electron_masses_by_direction_mₑ": {"in the ab plane": 2.1, "along c": 3.9}, "electron_density_of_states_mass_mₑ": 4.4, "effective_density_of_conduction_states_at_300_K_per_cm3": 2.4e+20, "distance_to_the_next_conduction_band_of_its_spin_eV": 0.06, "hole_mass_mₑ": 1.4, "hole_masses_by_direction_mₑ": {"in the ab plane": 1.4, "along c": 1.4}, "hole_density_of_states_mass_mₑ": 3.2, "effective_density_of_valence_states_at_300_K_per_cm3": 1.4e+20, "distance_to_the_next_valence_band_of_its_spin_eV": 0.0}, "structure": {"cell": {"a": 6.009, "c": 16.947}, "sites": [["Al", "3a", 0, 0, 0], ["Al", "3a", 0, 0, 0.1782], ["Al", "3a", 0, 0, 0.4976], ["Cr", "3a", 0, 0, 0.8225], ["S", "9b", 0.0099, 0.3216, 0.0878], ["S", "9b", 0.0208, 0.6771, 0.5778]], "relaxed_in": "r²SCAN", "starting_structure": "a calculated one from the Alexandria database"}, "ground_state": {"method": "r²SCAN", "program": "dft", "energy_above_hull_meV_per_atom": 38, "magnetic_order": "antiferromagnetic"}, "notes_on_the_results": {"notes": ["The magnetic cell is twice as large as the crystal's primitive cell. That folds the bands, so the next band can be the same one, brought from another wavevector.", "The remaining notes are on the crystal's structure and ground state.", "Without a U, the gap in r²SCAN of a compound with moments on an open d shell can be several times too narrow."]}, "run_times": {"this_property": ["r²SCAN single point with band energies, 6 runs (20 atoms, 108 k-points, spin-polarised): from 25 s (bands at 1 k-point) to 2.1 min (bands at 320 k-points) on 16 vCPUs (AMD EPYC), summing to 8.2 min.", "BoltzTraP2, band interpolation and Boltzmann transport (20 atoms, 16 bands, 601 irreducible k-points): 10 s on 4 vCPUs (Intel Xeon).", "Together these used 2.2 vCPU-hours."]}}